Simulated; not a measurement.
{"formula": "Cu2ZnSnSeS3", "space_group": "P1", "property": "point defect", "of": {"defect": "S vacancy", "site": ["S", "1a", 0.3364, 0.3847, 0.2277]}, "method": {"name": "DD-RSH-CAM supercell at one k-point, with the atoms held where r²SCAN left them after a search in PBEsol, and corrected for its size", "program": "VASP 6.6.1, with our DFT code for the band gap and the permittivities, and pydefect 0.10.1 for the correction", "known_error": "Seven anion vacancies' levels were 0.2 eV from measured ones on average."}, "notes": ["Those differ slightly, which adds to the error of any difference between the runs, and can by itself fail a check.", "The remaining notes are on the crystal's structure and ground state.", "r²SCAN puts Cu's and Ag's filled d levels too high, so such a compound's gap is typically 0.6 to 1.1 eV too narrow, and can close."], "caution": "Some of these results are doubtful; see the notes after them.", "values": {"host_band_gap_eV": 1.54, "stable_charges": [0], "further_charges_may_be_stable": true, "transition_levels": []}, "structure": {"cell": {"a": 5.484, "b": 5.479, "c": 6.722, "alpha": 114.16, "beta": 114.22, "gamma": 89.84}, "sites": [["Cu", "1a", 0, 0, 0], ["Cu", "1a", 0.2061, 0.736, 0.4715], ["Zn", "1a", 0.4732, 0.5179, 0.9916], ["Sn", "1a", 0.7311, 0.2601, 0.4845], ["Se", "1a", 0.5979, 0.1151, 0.7468], ["S", "1a", 0.1143, 0.6496, 0.7428], ["S", "1a", 0.3364, 0.3847, 0.2277], ["S", "1a", 0.8604, 0.8702, 0.2272]], "relaxed_in": "r²SCAN", "starting_structure": "a calculated one from the Materials Project"}, "ground_state": {"method": "r²SCAN", "program": "our DFT code", "energy_above_hull_meV_per_atom": 13, "magnetic_order": "none"}, "notes_on_the_results": {"notes": ["Charges from +2 to 0 were calculated, in a supercell of 48 atoms whose images lie 10.3 Å apart. There, at one mean-value k-point, away from Γ, VASP relaxed eight defect structures with PBEsol, and then, with r²SCAN, the best at each charge that the defect held. A relaxation stops, often at its first step in the second functional, once it is predicted to gain under 4 meV more in the first or 8 meV in the second, and that gain is counted. One that runs out of steps may have up to 50 meV left. The size correction (after Kumagai and Oba) uses a static permittivity of 11.3 to 12.0 by axis, from our DFT code's perturbation theory with r²SCAN. That functional gives this crystal a direct gap of only 0.37 eV, so the permittivity is a rough one, from a coarse k-mesh that avoids the points of high symmetry. Of three sites it is on the one that is lowest at a charge of +2, by 0.05 and 0.06 eV in PBEsol. Its other charges were started only there, and on another site its levels may differ.", "VASP then ran DD-RSH-CAM on one of the defect's structures and on the perfect cell, with the atoms held. Those are the states that were stable in r²SCAN or might become so, and the hybrid hasn't tested any other charge. The valence-band top is the perfect cell's highest level, moved by r²SCAN's step from its k-point to the true top, and the gap of 1.5 eV is DD-RSH-CAM's by our DFT code. These values leave out spin–orbit coupling, which hardly changes the ground state's gap. DD-RSH-CAM's share of exact exchange falls from 100% at short range to 10% at long range, which is the inverse of the crystal's electronic permittivity, and is half way between at 0.4 Å. In our tests DD-RSH-CAM gives Cu₂O its measured gap, but makes those of CuCl, CuBr and CuI 0.5 to 0.8 eV too wide.", "The defect is neutral at every Fermi level, with no level found in the gap. No positive state was found to be stable in the gap. No negative state was found to be stable in the gap.", "Counting from the valence-band top, the study from r²SCAN's energies, in HSE06's gap of 1.2 eV, has no level in the gap.", "At a charge of 0, its 2 nearest Cu (at first 2.29 Å away) move about 0.55 Å outwards, its nearest Zn (at first 2.35 Å away) moves about 0.55 Å outwards, and its nearest Sn (at first 2.45 Å away) moves about 0.55 Å inwards.", "No run was made at a negative charge, since the search stops where PBEsol shows no level of the defect's own for more electrons, so such a state isn't ruled out."]}, "run_times": {"this_property": ["Our DFT code, r²SCAN DFPT permittivity and Born charges with their ground state (8 atoms, 294 k-points, further k-points of its own for the field's response): 3.7 min on 16 vCPUs (AMD EPYC).", "Our DFT code, RPA@r²SCAN dielectric matrix at one q-point with its ground state (8 atoms, 4 k-points, 687 empty bands, 150 eV screening cutoff): 18 s on 16 vCPUs (AMD EPYC).", "Our DFT code, DD-RSH-CAM single point (8 atoms, 100 k-points): 3.1 min on 16 vCPUs (AMD EPYC).", "Our DFT code, DD-RSH-CAM's screened stand-in single point with band energies (8 atoms, 100 k-points, bands at 2 k-points): 3.2 min on 16 vCPUs (AMD EPYC).", "Our DFT code, r²SCAN single point (8 atoms, 72 k-points): 13 s on 4 vCPUs (AMD EPYC).", "Our DFT code, HSE06 single point with band energies (8 atoms, 100 k-points, bands at 2 k-points): 2.4 min on 16 vCPUs (AMD EPYC).", "Our DFT code, r²SCAN single point with band energies (8 atoms, 160 k-points, bands at 4 k-points): 27 s on 4 vCPUs (AMD EPYC).", "Our DFT code, r²SCAN DFPT permittivity and Born charges with their ground state (8 atoms, 4×4×4 k-mesh): 95 s on 16 vCPUs (AMD EPYC).", "Our DFT code, r²SCAN DFPT Γ-point phonons with their ground state (8 atoms, 4×4×4 k-mesh): 40 s on 16 vCPUs (AMD EPYC).", "pydefect, finite-size charge corrections, 5 runs: 2 s each on 4 vCPUs (AMD EPYC), summing to 10 s.", "Its runs, timed or not, include those on the perfect crystal, and the semilocal search for the defect's structures."]}}